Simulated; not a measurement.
{"formula": "Sr6RhAu2N", "space_group": "P2_1/c", "property": "relaxed structure and formation energy", "method": {"name": "r²SCAN", "program": "dft", "known_error": "On alloys and other crystals with few anions or none in our tests, it missed measured formation enthalpies by 0.05 eV per atom and volumes by 1.5% on average. Its competing phases and elements may have used any of our builds. Put on one zero, their energies agreed within 0.13 meV per atom in nine of ten, but about one magnetic run in fifty ended in another state."}, "notes": ["A learned potential took the relaxation's first steps, and DFT finished it. No distortion of lower symmetry was looked for, except any that an order of spins or orbitals brings, so the crystal may be unstable against one.", "The values with spin–orbit coupling rest on a further run, with no atom moved. All the others leave it out.", "The hull is built from a list of measured and predicted phases of these elements, in the same method. Most of those were relaxed by a learned potential and then loosely by DFT, which in a few left the potential's cell as it was.", "In our tests the cohesive energies of 22 transition metals missed by 0.4 eV per atom on average, and a compound carries its elements' errors in proportion.", "The states at the Fermi level are averaged over about 0.1 eV.", "A label such as Sr1 counts that element's sites, in the structure's order.", "The formation energy is relative to fcc Sr (ferromagnetic in r²SCAN, unlike the real metal; the moments lower that metal by about 8 meV per Sr atom), fcc Rh, fcc Au and N₂ molecules.", "Our list of phases has no other structure of this formula, so none was compared."], "structure": {"cell": {"a": 7.188, "b": 7.926, "c": 12.568, "beta": 123.03}, "sites": [["Sr", "4e", 0.1455, 0.1731, 0.4467], ["Sr", "4e", 0.2784, 0.7037, 0.4415], ["Sr", "4e", 0.3845, 0.0332, 0.2655], ["Rh", "2a", 0, 0, 0], ["Au", "4e", 0.2007, 0.0985, 0.7443], ["N", "2d", 0.5, 0, 0.5]], "relaxed_in": "r²SCAN", "before_relaxation": {"source": "a calculated one from the Alexandria database", "space_group": "P2_1/c", "cell": {"a": 7.24, "b": 8.007, "c": 12.68, "beta": 123.14}, "sites": [["Sr", "4e", 0.1442, 0.1727, 0.4466], ["Sr", "4e", 0.2798, 0.7035, 0.4422], ["Sr", "4e", 0.3846, 0.032, 0.2655], ["Rh", "2a", 0, 0, 0], ["Au", "4e", 0.2017, 0.0995, 0.7459], ["N", "2d", 0.5, 0, 0.5]]}}, "values": {"formation_energy_eV_per_atom": -0.524, "energy_above_hull_meV_per_atom": 76, "cohesive_energy_eV_per_atom": 3.31, "band_gap_eV": 0.0, "states_at_fermi_level_per_eV_per_atom": 0.48, "unenhanced_sommerfeld_coefficient_mJ_per_K2_per_mol_of_atoms": 1.13, "density_g_per_cm3": 5.73, "volume_Å3_per_atom": 30.02, "magnetic_order": "none", "formation_energy_with_spin_orbit_eV_per_atom": -0.521, "band_gap_with_spin_orbit_eV": 0.0, "states_at_fermi_level_with_spin_orbit_per_eV_per_atom": 0.52, "dimensions_of_bonding": 3, "is_polar": false, "nearest_neighbours_Å": {"Sr–N": 2.6, "Sr–Rh": 2.96, "Sr–Au": 3.16}, "neighbours": {"Sr1": "1 N at 2.64 Å, 1 Rh at 3.00 Å and 3 Au (1 at 3.17, 1 at 3.32 and 1 at 3.59 Å)", "Sr2": "1 N at 2.71 Å, 1 Rh at 2.96 Å, 3 Au (1 at 3.27, 1 at 3.32 and 1 at 3.77 Å) and 4 Sr at 3.71 to 3.85 Å", "Sr3": "1 N at 2.60 Å, 1 Rh at 2.96 Å and 2 Au at 3.16 and 3.22 Å", "Rh": "6 Sr (4 at 2.96 and 2 at 3.00 Å) [octahedron]", "Au": "8 Sr at 3.16 to 3.77 Å", "N": "6 Sr (2 at 2.60, 2 at 2.64 and 2 at 2.71 Å) [NSr₆ octahedron]"}, "shortest_distances_of_other_pairs_Å": {"Sr–Sr": 3.69}, "lowest_mixture_of_other_formulas": [{"formula": "Sr3Au2", "space_group": "R-3", "share_of_atoms": 0.5, "formation_energy_eV_per_atom": -0.693, "structure_is_from": "the Materials Project"}, {"formula": "Sr2N", "space_group": "R-3m", "share_of_atoms": 0.3, "formation_energy_eV_per_atom": -0.683, "structure_is_from": "the Materials Project"}, {"formula": "SrRh2", "space_group": "Fd-3m", "share_of_atoms": 0.113, "formation_energy_eV_per_atom": -0.278, "structure_is_from": "the Materials Project"}, {"formula": "Sr5Rh2", "space_group": "C2/c", "share_of_atoms": 0.087, "formation_energy_eV_per_atom": -0.195, "structure_is_from": "Alexandria"}], "energy_above_that_mixture_meV_per_atom": 76}, "notes_on_the_results": {"notes": ["No lower state came from starting with parallel spins."]}, "run_times": {"relaxation_and_ground_state": ["The learned potential PET-MAD, first guess at the structure, which DFT may not use (20 atoms): 12 s on 4 vCPUs (AMD EPYC).", "r²SCAN single point, 5 runs (20 atoms): from 7 s (60 k-points, light settings) to 26 s (160 k-points) on 16 vCPUs, summing to 94 s.", "r²SCAN relaxation (20 atoms, 72 k-points, 4 steps): 37 s on 16 vCPUs (Intel Xeon).", "r²SCAN single point with band energies (20 atoms, 72 k-points, bands at 144 k-points): 65 s on 16 vCPUs (Intel Xeon).", "r²SCAN single point with density of states (20 atoms, 36 k-points, 288-point k-mesh for the density of states): 32 s on 16 vCPUs (Intel Xeon).", "r²SCAN+SOC single point with density of states (20 atoms, 36 k-points, 288-point k-mesh for the density of states): 3.1 min on 16 vCPUs (Intel Xeon).", "Together these used 1.9 vCPU-hours."]}}